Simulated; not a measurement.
{"formula": "Y2Ir3Ge5", "space_group": "Ibam", "property": "relaxed structure and formation energy", "method": {"name": "r²SCAN", "program": "dft", "known_error": "On alloys and other crystals with few anions or none in our tests, it missed measured formation enthalpies by 0.05 eV per atom and volumes by 1.5% on average. Its competing phases and elements may have used one too. Put on one zero, their energies agreed within 0.13 meV per atom in nine of ten, but about one magnetic run in fifty ended in another state."}, "notes": ["A learned potential took the relaxation's first steps, and DFT finished it. No distortion of lower symmetry was looked for, except any that an order of spins or orbitals brings, so the crystal may be unstable against one.", "The values with spin–orbit coupling rest on a further run, with no atom moved. All the others leave it out.", "The hull is built from a list of measured and predicted phases of these elements, in the same method. Most of those were relaxed by a learned potential and then loosely by DFT, which in a few left the potential's cell as it was.", "In our tests the cohesive energies of 22 transition metals missed by 0.4 eV per atom on average, and a compound carries its elements' errors in proportion.", "The states at the Fermi level are averaged over about 0.1 eV.", "A label such as Ir1 counts that element's sites, in the structure's order.", "The formation energy is relative to hcp Y (ferromagnetic in r²SCAN, unlike the real metal; the moments lower it by about 40 meV per atom), fcc Ir and diamond Ge.", "Our list of phases has no other structure of this formula, so none was compared."], "structure": {"cell": {"a": 10.2, "b": 11.712, "c": 6.007}, "sites": [["Y", "8j", 0.2252, 0.3662, 0], ["Ir", "4a", 0, 0, 0.25], ["Ir", "8j", 0.1116, 0.642, 0], ["Ge", "4b", 0.5, 0, 0.25], ["Ge", "8g", 0, 0.2239, 0.25], ["Ge", "8j", 0.1612, 0.0986, 0]], "relaxed_in": "r²SCAN", "before_relaxation": {"source": "a calculated one from the Materials Project", "space_group": "Ibam", "cell": {"a": 10.212, "b": 11.71, "c": 6.008}, "sites": [["Y", "8j", 0.2249, 0.3662, 0], ["Ir", "4a", 0, 0, 0.25], ["Ir", "8j", 0.112, 0.6422, 0], ["Ge", "4b", 0.5, 0, 0.25], ["Ge", "8g", 0, 0.2236, 0.25], ["Ge", "8j", 0.1611, 0.0987, 0]]}}, "values": {"formation_energy_eV_per_atom": -0.78, "energy_above_hull_meV_per_atom": 0, "cohesive_energy_eV_per_atom": 5.68, "band_gap_eV": 0.0, "states_at_fermi_level_per_eV_per_atom": 0.34, "unenhanced_sommerfeld_coefficient_mJ_per_K2_per_mol_of_atoms": 0.81, "density_g_per_cm3": 10.35, "volume_Å3_per_atom": 17.94, "magnetic_order": "none", "formation_energy_with_spin_orbit_eV_per_atom": -0.77, "band_gap_with_spin_orbit_eV": 0.0, "states_at_fermi_level_with_spin_orbit_per_eV_per_atom": 0.33, "dimensions_of_bonding": 3, "is_polar": false, "nearest_neighbours_Å": {"Ir–Ge": 2.37, "Y–Ge": 2.96}, "neighbours": {"Y": "10 Ge at 2.96 to 3.35 Å and 3 Ir (1 at 3.11 and 2 at 3.22 Å)", "Ir1": "6 Ge (4 at 2.51 and 2 at 2.62 Å) and 2 Ir at 3.00 Å", "Ir2": "5 Ge (1 at 2.37, 2 at 2.45 and 2 at 2.51 Å) and 3 Y (1 at 3.11 and 2 at 3.22 Å)", "Ge1": "4 Ir at 2.51 Å, 2 Ge at 3.00 Å and 4 Y at 3.16 Å", "Ge2": "3 Ir (2 at 2.45 and 1 at 2.62 Å), 2 Ge at 2.67 Å and 4 Y (2 at 3.21 and 2 at 3.35 Å) [3 more Ge at 3.00 to 3.23 Å]", "Ge3": "3 Ir (1 at 2.37 and 2 at 2.51 Å), 2 Ge at 2.67 Å and 4 Y (1 at 2.96, 1 at 3.20 and 2 at 3.25 Å)"}, "lowest_mixture_of_other_formulas": [{"formula": "YIrGe2", "space_group": "Immm", "share_of_atoms": 0.73, "formation_energy_eV_per_atom": -0.875, "structure_is_from": "the Materials Project"}, {"formula": "Ir4Ge5", "space_group": "P-4c2", "share_of_atoms": 0.196, "formation_energy_eV_per_atom": -0.355, "structure_is_from": "the Materials Project"}, {"formula": "Y4Ir7Ge6", "space_group": "Im-3m", "share_of_atoms": 0.074, "formation_energy_eV_per_atom": -0.942, "structure_is_by_analogy": true}], "energy_above_that_mixture_meV_per_atom": -2}, "measured": ["The measured superconducting critical temperature is 2.5 K, by resistivity, susceptibility and heat capacity, on a polycrystal (Singh and Ramakrishnan, Physical Review B, 2004)."], "notes_on_the_results": {"notes": ["The relaxed crystal is itself among the listed phases, one from the Materials Project, and the Materials Project or the COD lists a sample in its space group.", "No lower state came from starting with parallel or opposed spins."]}, "run_times": {"relaxation_and_ground_state": ["r²SCAN single point, 2 runs (20 atoms): 20 s (96 k-points, light settings) and 26 s (32 k-points, spin-polarised) on 4 vCPUs (AMD EPYC).", "r²SCAN single point, 10 runs: from 8 s (20 atoms, 144 k-points, light settings) to 76 s (40 atoms, 72 k-points, spin-polarised, light settings) on 16 vCPUs (AMD EPYC), summing to 3.6 min.", "r²SCAN relaxation (20 atoms, 144 k-points, 5 steps): 20 s on 16 vCPUs (AMD EPYC).", "r²SCAN single point with band energies (20 atoms, 144 k-points, bands at 122 k-points): 24 s on 16 vCPUs (AMD EPYC).", "r²SCAN single point with density of states (20 atoms, 75 k-points, 600-point k-mesh for the density of states): 18 s on 16 vCPUs (AMD EPYC).", "r²SCAN+SOC single point with density of states (20 atoms, 75 k-points, 600-point k-mesh for the density of states): 69 s on 16 vCPUs (AMD EPYC).", "Together these used 95 vCPU-minutes."]}}